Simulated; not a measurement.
{"property": "capture of carriers at a defect's level", "host": "α-quartz SiO₂", "formula": "SiO2", "space_group": "P3_221", "defect": "C on a site of Si next to a vacancy of Si", "symbol": "C_Si–v_Si", "level": "(0/-1)", "series": ["Capture at the levels of C_Si–v_Si in α-quartz SiO₂", "Capture at the (0/-1) level of C_Si in α-quartz SiO₂, alone and with a neighbouring defect", "Capture at the (0/-1) level of v_Si in α-quartz SiO₂, alone and with a neighbouring defect"], "method": "Every value is calculated by DFT, and not measured, in our plane-wave PAW DFT code. Each is under its method's name: the screened hybrid HSE06; DD-r²SCAN, which is r²SCAN with a share of 1/ε∞ = 0.417 of unscreened exact exchange; the middle-range hybrid HISS; or plain r²SCAN, whose gap is too narrow. The cell has 144 sites, on r²SCAN's lattice, with one mean-value k-point and smooth cutoffs centred on 510 eV (HSE06 and HISS) and 540 eV (DD-r²SCAN and r²SCAN). Each charge's start came from a search of many sites, shapes and spins in r²SCAN and HSE06, on an earlier build. HSE06 relaxed those starts. To find two states that a downhill path joins, one charge's structure is then given the other charge and relaxed. Each method relaxed both states at those spins, and followed each along the line through the minima, with closed shells kept unpolarised. Lower electronic states were searched for at both minima's structures, and not at the other points. The points take a looser SCF tolerance than the default, which moved a test's energy by under 0.2 meV. Where the carrier leaves its orbital on the defect, the difference of the two curves is extended as a straight line. Levels have Kumagai and Oba's correction (Phys. Rev. B 89, 195205), and count from that method's own band edges. The ions beyond the cell are added, as a second vibration that a point charge displaces, to the relaxation energies, Huang–Rhys factors, light, barriers and cross-sections. Cross-sections follow Alkauskas, Yan and Van de Walle (Phys. Rev. B 90, 075202), on each method's anharmonic curves. All take HSE06's electron–phonon coupling with the bands within 26 meV of the edge, uncorrected for the cell's charge, and a point charge's Sommerfeld factor at HSE06's harmonic mean mass. That analysis is by our own code. There is no spin–orbit coupling, dispersion term, vibrational entropy or narrowing of the gap by vibrations.", "lab_check": {"result": "This kind missed most of the marks that were set before it was compared with measurements. Only its levels passed. The figures are HSE06's, mostly for Si, Ge and GaN, and no gate oxide or silicon nitride was checked.", "levels": "Passed in HSE06 and DD-r²SCAN, and missed in the other two. 55 of 57 were found, and missed by 0.13 eV on average (10% of the gap), and by up to 0.67. DD-r²SCAN's missed by 0.13, HISS's by 0.18 and r²SCAN's by 0.28. Differences within a host missed by 0.14 eV, which is 90% of their mean size, though those over 0.2 eV had the right sign in 93% of pairs. The only three in oxides (Ga₂O₃ and ZnO) were all about 0.4 eV too shallow (34 to 71% of their depth). HSE06's gaps of GaN and AlN are 8% too narrow, and the other hybrids' 5 to 16% too wide. Oxides' gaps may be further off.", "relaxation_energies": "Missed. 20 were too large by 0.17 eV on average (53% of the measured mean), as an offset and not a factor, and the other hybrids' were larger still. In GaN about 0.07 eV of that comes from how the measured ones are defined. Changes within a host were good to 28%, and those over 0.1 eV had the right sign in 96% of pairs. Ten phonon energies were 37% too low, largely as they leave out the ions beyond the cell.", "light": "Missed. All 16 energies were too low, by 0.45 eV on average (17%; DD-r²SCAN's missed by 12% and HISS's by 11%) and by up to 1.3 in ZnO, though changes over 0.2 eV within a host all had the right sign. Ten widths in GaN were within 11% on average, but their order was unreliable.", "cross_sections": "Missed badly. 30 of 44 got a value. The 16 that release under three times their relaxation energy were off by a median factor of 10, and by up to 10⁵. The other 14 were off by a median factor of about 6,000, and by up to 10¹⁰ or more, nearly all too low, as were all 7 at attractive centres.", "barriers": "Missed. The cross-sections' own had a value for only 11, which missed by 0.02 eV on average, or as much as their size. Of the 16 classical barriers on the curves, 8 were under 0.1 eV, and the rest were 0.12 to 2.3 eV. So a high barrier or a small cross-section here doesn't show that the real capture is slow."}, "known_error": "A random sample, of 69 levels of 25 defects, was repeated in HSE06 in a cell about twice as large, at one k-point. In gaps over 2 eV the levels moved by 0.3% of the gap on average, the relaxation energies by 1.5% of their mean and the barriers by 5% of theirs. In narrower gaps those were 1.3%, 7% and 27%, the last mostly in a few cases. Cross-sections typically moved under twofold, but at worst by over 10⁵ (in Ge). By the later, fuller set of those repeats, about one in nine distances between the minima, and one in seven Huang–Rhys factors, moved by 10% or more. Searching 26 crossings in all coordinates changed their barriers by about 20% of their mean, and lowered 5 by over 0.1 eV. In a small cell, VASP's HSE06 repeated 172 sums of the two relaxation energies to 0.3% of their mean in the wider gaps, and to 0.5% in the narrower. In one more it ended in another electronic state, and was 55% higher. A barrier that rests on an extended curve is rough. Searching 61 defects again, with three times the random moves, found a lower state at 7 of their 183 stable charges (4%).", "definitions": "Q is the mass-weighted distance along the straight line from the higher charge's minimum (x = 0) to the lower's (x = 1). A charge's relaxation energy is its energy at the other's structure above its own minimum. Its phonon energy is from the cell's curvature along Q about that minimum, and its Huang–Rhys factor counts the phonons in its relaxation. A barrier on the curves is the least classical energy at which the two states meet, with the carrier at its band's edge. Tunnelling or a crossing off the line can make a real activation energy far lower, and a repulsive centre's field adds to it. Marcus's is (released − λ)²/4λ, for the mean relaxation energy λ, where the two are within twofold. A capture is inverted if it releases more than the final charge's relaxation energy. Light's energies are vertical ones, between the level and that band's edge. They're given where they lie in the gap and both charges keep the carrier on the defect, and don't show that it glows. A width is at half height, for a Gaussian. It takes one vibration along the line for all those in the cell, and so is narrower than they would give wherever soft and stiff ones both take part. A cross-section is for direct capture by many phonons alone, into one final structure, and is the coefficient over √(3kT/m), with the density-of-states mass. It leaves out capture through excited or hydrogen-like states, other vibrations, Auger capture and light, so a real one can be far larger. The carrier is taken to be in its band, though many oxides trap holes by themselves. A host's atom between the sites, with an empty site beside it, has sometimes just swung aside by about 1 Å, with its bonds whole. A small v is a vacancy.", "notes_with_values_in_HSE06_unless_they_name_another_method": ["Some of these results are doubtful; see the notes after them."], "band_gap_eV": {"HSE06": 7.82, "DD-r²SCAN": 10.58, "HISS": 8.97, "r²SCAN": 6.61}, "level_above_valence_band_eV": {"HSE06": 3.93, "DD-r²SCAN": 5.61, "HISS": 4.63, "r²SCAN": 2.96}, "distance_between_the_minima_u½Å": {"HSE06": 18.09, "DD-r²SCAN": 18.54, "HISS": 18.4, "r²SCAN": 18.05}, "longest_move_of_an_atom_Å": {"HSE06": 1.95, "DD-r²SCAN": 2.05, "HISS": 2.01, "r²SCAN": 1.97}, "part_of_each_relaxation_energy_from_ions_beyond_the_cell_eV": 0.33, "states": [{"charge": 0, "net_spin_μB": 0, "structure_in_HSE06": "One O lies between the sites, with 2 O at 1.39 to 1.44 Å. One O lies between the sites, with 2 Si at 1.69 to 1.70 Å. One C lies 0.39 Å from a 4-fold site of Si, with 4 O at 1.35 to 1.45 Å. A 2-fold site of O is empty, 2.95 Å from the O, 1.71 Å from the O and 4.19 Å from the C. A 4-fold site of Si is empty, 1.56 Å from the O, 1.62 Å from the O and 3.19 Å from the C. A 2-fold site of O is empty, 2.62 Å from the O, 1.29 Å from the O and 4.25 Å from the C.", "relaxation_energy_eV": {"HSE06": 3.63, "DD-r²SCAN": 4.79, "HISS": 4.37, "r²SCAN": 2.73}, "phonon_energy_meV": {"HSE06": 50, "DD-r²SCAN": 54, "HISS": 54, "r²SCAN": 43}, "Huang_Rhys_factor": {"HSE06": 69.0, "DD-r²SCAN": 85.0, "HISS": 77.0, "r²SCAN": 58.0}}, {"charge": -1, "net_spin_μB": 1, "structure_in_HSE06": "One O lies between the sites, with 1 O at 1.28 Å. One O lies between the sites, with 2 Si at 1.63 to 1.66 Å. One O lies between the sites, with 2 Si at 1.62 to 1.87 Å. One C lies 0.44 Å from a 4-fold site of Si, with 4 O at 1.35 to 1.51 Å. One O lies between the sites, with 2 Si at 1.62 to 1.63 Å. A 2-fold site of O is empty, 3.03 Å from the O, 1.49 Å from the O and 1.76 Å from the O. A 2-fold site of O is empty, 3.58 Å from the O, 3.83 Å from the O and 1.24 Å from the O. A 4-fold site of Si is empty, 2.20 Å from the O, 2.93 Å from the O and 1.67 Å from the O. A 2-fold site of O is empty, 6.63 Å from the O, 3.63 Å from the O and 6.40 Å from the O. A 2-fold site of O is empty, 4.84 Å from the O, 1.20 Å from the O and 3.90 Å from the O. Of the host's other atoms, these have drawn together: Si–O from 3.53 to 1.76 Å.", "relaxation_is_a_rough_one_from_an_extended_curve_in": "HSE06, DD-r²SCAN, HISS and r²SCAN", "relaxation_energy_eV": {"HSE06": 4.43, "DD-r²SCAN": 4.76, "HISS": 4.88, "r²SCAN": 3.88}, "phonon_energy_meV": {"HSE06": 37, "DD-r²SCAN": 43, "HISS": 40, "r²SCAN": 36}, "Huang_Rhys_factor": {"HSE06": 110.0, "DD-r²SCAN": 110.0, "HISS": 120.0, "r²SCAN": 100.0}}], "electron_capture": {"reaction": "C_Si–v_Si(0) + e⁻ → C_Si–v_Si(-1)", "centre": "neutral", "energy_released_eV": {"HSE06": 3.89, "DD-r²SCAN": 4.97, "HISS": 4.34, "r²SCAN": 3.65}, "barrier_rests_on_an_extended_curve_in": "HSE06, DD-r²SCAN, HISS and r²SCAN", "barrier_on_the_curves_eV": {"HSE06": "0.0 to 0.2, by where the extension begins", "DD-r²SCAN": "0.0 to 1.4, by where the extension begins", "HISS": "0.0 to 0.4, by where the extension begins", "r²SCAN": "0.0 to 0.2, by where the extension begins"}, "Marcus's_barrier_eV": {"HSE06": 0.0, "DD-r²SCAN": 0.0, "HISS": 0.0, "r²SCAN": 0.01}, "absorbed_light_that_frees_the_carrier_eV": {"HSE06": 7.52, "DD-r²SCAN": 9.76, "HISS": 8.72, "r²SCAN": 6.38}, "no_cross_section": "No usable electron–phonon coupling was obtained."}, "hole_capture": {"reaction": "C_Si–v_Si(-1) + h⁺ → C_Si–v_Si(0)", "centre": "attractive", "energy_released_eV": {"HSE06": 3.93, "DD-r²SCAN": 5.61, "HISS": 4.63, "r²SCAN": 2.96}, "barrier_rests_on_an_extended_curve_in": "HSE06", "barrier_on_the_curves_eV": {"HSE06": 0.0, "HISS": 0.04, "r²SCAN": 0.04}, "Marcus's_barrier_eV": {"HSE06": 0.0, "DD-r²SCAN": 0.04, "HISS": 0.0, "r²SCAN": 0.01}, "emitted_light_eV": {"HSE06": 0.3, "DD-r²SCAN": 0.82, "HISS": 0.26, "r²SCAN": 0.23}, "its_width_at_0_K_eV": {"DD-r²SCAN": 0.53}, "no_cross_section": "No usable electron–phonon coupling was obtained."}, "agreement_between_methods": {"the_level_lies": {"in the gap's upper half": "HSE06, DD-r²SCAN and HISS", "in the gap's lower half": "r²SCAN"}, "the_electron's_capture_is": {"not inverted": "HSE06, HISS and r²SCAN", "inverted": "DD-r²SCAN"}, "the_hole's_capture_is": {"inverted": "HSE06, DD-r²SCAN, HISS and r²SCAN"}, "range_of_λ_among_the_hybrids_as_percent_of_its_mean": 17}, "atoms_in_HSE06": {"orbital_that_takes_the_carrier": "By Löwdin's projections at x = 0.5 and one k-point, which can make like atoms differ, it has 47% on O2 (mostly p), 34% on O6 (mostly p) and 13% on O7 (mostly p), and 0% on the half of the atoms that is furthest from the defect.", "bonds_and_near_distances_that_change_most_Å_from_0_to_-1": ["O2–O7 1.437 → 3.818", "Si2–O7 3.764 → 1.870", "O7–O6 2.283 → 3.345", "O1–O7 3.091 → 2.434", "O2–O1 3.119 → 2.913", "O10–Si2 1.587 → 1.747", "O2–O6 1.394 → 1.278", "O9–Si2 1.682 → 1.791", "O1–Si1 1.686 → 1.613"], "columns": "atom | place at x = 0, in Å from the defect's middle | move to x = 1, in Å | moments at x = 0 and 1, in μB | Bader charges likewise", "nearest_atoms": ["O1 | 1.52 -0.70 -0.44 | 0.02 0.25 0.24 | 0.00 0.00 | -1.65 -1.65", "C1 | -2.50 0.17 1.56 | -0.20 -0.13 0.19 | 0.00 0.01 | 2.25 2.25", "O2 | -0.89 1.18 0.19 | 0.48 -0.90 1.66 | 0.00 0.61 | -0.03 -0.20", "Si1 | 2.41 -0.51 0.99 | -0.01 0.15 0.19 | 0.00 0.00 | 3.33 3.34", "O3 | -3.36 0.60 0.61 | -0.09 -0.13 0.10 | 0.00 0.01 | -1.43 -1.43", "O4 | -2.48 1.05 2.62 | -0.13 -0.10 0.13 | 0.00 0.00 | -1.43 -1.42", "O5 | -2.74 -1.12 2.00 | -0.30 -0.10 0.16 | 0.00 0.01 | -1.42 -1.44", "O6 | -1.19 0.05 0.94 | -0.15 -0.22 0.18 | 0.00 0.34 | -0.48 -0.31", "O7 | -1.05 0.84 -1.19 | 1.00 -0.72 -0.75 | 0.00 0.00 | -0.85 -1.64", "Si2 | 1.54 -1.84 -1.69 | -0.45 0.52 0.04 | 0.00 0.00 | 3.33 3.34", "O8 | 2.52 0.87 1.93 | -0.11 0.12 0.23 | 0.00 0.00 | -1.66 -1.67", "O9 | 0.30 -2.62 -2.51 | -0.19 0.18 -0.14 | 0.00 0.00 | -1.66 -1.64", "O10 | 2.35 -3.00 -0.96 | -0.54 0.26 0.03 | 0.00 0.00 | -1.68 -1.66", "O11 | -2.50 3.10 -1.45 | 0.84 -0.76 0.41 | 0.00 0.00 | -1.67 -1.67"]}, "curves_in_HSE06": {"columns": "x | Q in u½Å | the cell's energy in eV above its own minimum, of C_Si–v_Si(0) | of C_Si–v_Si(-1). Brackets mark a point that the curve leaves out, as one charge's electrons are changing their state there or before it, and a dash one that wasn't obtained.", "points": ["-0.15 | -2.69 | 2.658 | –", "-0.12 | -2.12 | 1.443 | –", "-0.08 | -1.49 | 0.622 | (4.682)", "-0.06 | -1.08 | 0.296 | (4.392)", "0.00 | 0.00 | 0.000 | (4.047)", "0.10 | 1.81 | 0.462 | 2.819", "0.20 | 3.62 | 1.480 | 2.565", "0.30 | 5.43 | 2.926 | 3.255", "0.40 | 7.24 | 4.534 | 4.312", "0.50 | 9.05 | 5.692 | 5.033", "0.60 | 10.86 | 5.848 | 4.760", "0.70 | 12.67 | 5.072 | 3.469", "0.80 | 14.48 | 4.023 | 1.797", "0.90 | 16.29 | (3.308) | 0.490", "1.00 | 18.09 | (3.298) | 0.000", "1.05 | 19.08 | (3.642) | 0.158", "1.11 | 20.00 | (4.218) | 0.614", "1.16 | 20.93 | (5.098) | 1.420", "1.21 | 21.86 | (6.343) | 2.630"]}, "host_crystal": {"primitive_cell_Å": ["4.9192 0.0000 0.0000", "-2.4596 4.2602 0.0000", "0.0000 0.0000 5.4160"], "supercell_matrix": [[-2, 1, 0], [-2, -3, 0], [2, 1, 2]], "nearest_image_Å": 13, "means_over_directions_in_r²SCAN": {"optical_permittivity": 2.4, "static_permittivity": 4.5, "mean_longitudinal_optical_phonon_meV": 124}, "masses_of_one_band_and_valley_in_HSE06": {"electron": {"density_of_states": 0.49, "harmonic_mean": 0.49}, "hole": {"density_of_states": 4.2, "harmonic_mean": 3.0}}}, "notes_on_the_results": {"notes_with_values_in_HSE06_unless_they_name_another_method": ["At the other charge's structure C_Si–v_Si(0) has a lower electronic state than the one whose values are given: by 0.70 eV in HSE06 (net spin 2 μB), 1.19 eV in DD-r²SCAN (net spin 2 μB), 0.86 eV in HISS (net spin 2 μB) and 0.50 eV in r²SCAN (net spin 2 μB).", "When the lowest C_Si–v_Si(-1) was given a hole, it relaxed to a state 1.53 eV above the lowest C_Si–v_Si(0).", "In HSE06 the carrier changes its orbital on the defect between the minima. The curves keep to one orbital, so barriers beyond that change are less sure.", "In HSE06, DD-r²SCAN, HISS and r²SCAN a curve has a hump between the minima, so the straight line is a poor path, and its barriers, phonon energies and cross-sections may be far off.", "A level that involves a strongly relaxed state can depend on the cell. "]}, "run_times": ["HSE06 relaxation and search for lower electronic states in our DFT code, 4 runs (143 atoms): 19 to 58 s each on one H100.", "HSE06 in our DFT code: both charges' relaxations, the points of both curves, and the searches for lower electronic states (143 atoms): 193 s on one H100.", "HSE06 relaxation of the perfect supercell, and band edges in the primitive cell, in our DFT code (144 atoms): 15 s on one H200.", "HSE06 electron–phonon couplings with the band edges in our DFT code (143 atoms): 104 s on one H100.", "DD-r²SCAN in our DFT code: both charges' relaxations, the points of both curves, and the searches for lower electronic states (143 atoms): 300 s on one H100.", "DD-r²SCAN relaxation of the perfect supercell, and band edges in the primitive cell, in our DFT code (144 atoms): 14 s on one H200.", "HISS in our DFT code: both charges' relaxations, the points of both curves, and the searches for lower electronic states (143 atoms): 324 s on one H100.", "HISS relaxation of the perfect supercell, and band edges in the primitive cell, in our DFT code (144 atoms): 24 s on one H200.", "r²SCAN in our DFT code: both charges' relaxations, the points of both curves, and the searches for lower electronic states (143 atoms): 732 s on 32 vCPUs (Intel Xeon 6975P-C).", "r²SCAN relaxation of the perfect supercell, and band edges in the primitive cell, in our DFT code (144 atoms): 10 s on 32 vCPUs (AMD EPYC)."]}